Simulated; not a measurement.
{"formula": "SrLaPd2", "space_group": "Amm2", "property": "relaxed structure and formation energy", "method": {"name": "r²SCAN", "program": "dft", "known_error": "On alloys and other crystals with few anions or none in our tests, it missed measured formation enthalpies by 0.05 eV per atom and volumes by 1.5% on average. Its competing phases and elements may have used any of our builds. Put on one zero, their energies agreed within 0.13 meV per atom in nine of ten, but about one magnetic run in fifty ended in another state."}, "notes": ["A learned potential took the relaxation's first steps, and DFT finished it. No distortion of lower symmetry was looked for, except any that an order of spins or orbitals brings, so the crystal may be unstable against one.", "The hull is built from a list of measured and predicted phases of these elements, in the same method. Most of those were relaxed by a learned potential and then loosely by DFT, which in a few left the potential's cell as it was.", "In our tests the cohesive energies of 22 transition metals missed by 0.4 eV per atom on average, and a compound carries its elements' errors in proportion.", "The states at the Fermi level are averaged over about 0.1 eV.", "A label such as Pd1 counts that element's sites, in the structure's order."], "values": {"formation_energy_eV_per_atom": -0.72, "energy_above_hull_meV_per_atom": 28, "cohesive_energy_eV_per_atom": 4.2, "band_gap_eV": 0.0, "states_at_fermi_level_per_eV_per_atom": 0.61, "unenhanced_sommerfeld_coefficient_mJ_per_K2_per_mol_of_atoms": 1.43, "density_g_per_cm3": 6.91, "volume_Å3_per_atom": 26.4, "magnetic_order": "none", "dimensions_of_bonding": 3, "is_polar": true, "nearest_neighbours_Å": {"Pd–Pd": 2.9, "La–Pd": 3.08, "Sr–Pd": 3.15}, "neighbours": {"Sr": "7 Pd (4 at 3.15, 1 at 3.16 and 2 at 3.26 Å)", "La": "7 Pd (2 at 3.08, 4 at 3.10 and 1 at 3.39 Å)", "Pd1": "2 Pd at 2.90 Å, 4 La at 3.10 Å and 3 Sr (1 at 3.16 and 2 at 3.26 Å)", "Pd2": "2 Pd at 2.90 Å, 3 La (2 at 3.08 and 1 at 3.39 Å) and 4 Sr at 3.15 Å"}, "shortest_distances_of_other_pairs_Å": {"Sr–La": 3.84}, "lowest_mixture_of_other_formulas": [{"formula": "Sr3Pd2", "space_group": "R-3", "share_of_atoms": 0.417, "formation_energy_eV_per_atom": -0.538, "structure_is_by_analogy": true}, {"formula": "La3Pd5", "space_group": "Fdd2", "share_of_atoms": 0.333, "formation_energy_eV_per_atom": -0.879, "structure_is_by_analogy": true}, {"formula": "LaPd", "space_group": "Cmcm", "share_of_atoms": 0.25, "formation_energy_eV_per_atom": -0.844, "structure_is_from": "the Materials Project"}], "energy_above_that_mixture_meV_per_atom": 8}, "structure": {"cell": {"a": 4.565, "b": 4.048, "c": 11.432}, "sites": [["Sr", "2a", 0, 0, 0], ["La", "2b", 0.5, 0, 0.2703], ["Pd", "2a", 0, 0, 0.7239], ["Pd", "2b", 0.5, 0, 0.567]], "relaxed_in": "r²SCAN", "before_relaxation": {"source": "a calculated one from the Open Quantum Materials Database", "space_group": "Amm2", "cell": {"a": 4.644, "b": 3.989, "c": 11.237}, "sites": [["Sr", "2a", 0, 0, 0], ["La", "2b", 0.5, 0, 0.272], ["Pd", "2a", 0, 0, 0.7245], ["Pd", "2b", 0.5, 0, 0.5622]]}}, "notes_on_the_results": {"notes": ["The formation energy is relative to fcc Sr (ferromagnetic in r²SCAN, unlike the real metal; the moments lower that metal by about 8 meV per Sr atom), double hcp La and fcc Pd (ferromagnetic in r²SCAN, unlike the real metal; the moments lower that metal by about 10 meV per Pd atom).", "The crystal lies 28 meV per atom above another structure of this formula, one built by analogy with a form of LaThPd₂, in space group P2_1/m. That structure has a formation energy of −0.748 eV per atom and 26.6 Å³ per atom, and is listed with 8 atoms in its primitive cell. On its own mesh of k-points, that structure's gap is zero in r²SCAN.", "No lower state came from starting with parallel or opposed spins."]}, "run_times": {"relaxation_and_ground_state": ["The learned potential PET-MAD, first guess at the structure, which DFT may not use (4 atoms): 13 s on 4 vCPUs (AMD EPYC).", "r²SCAN single point, 9 runs: from 12 s (4 atoms, 320 k-points, light settings) to 46 s (8 atoms, 160 k-points, spin-polarised, light settings) on 4 vCPUs (Intel Xeon), summing to 3.5 min.", "r²SCAN single point, 2 runs (8 atoms, 192 k-points, spin-polarised, light settings): 18 to 23 s each on 16 vCPUs (Intel Xeon).", "r²SCAN relaxation (4 atoms, 420 k-points, 6 steps): 37 s on 4 vCPUs (Intel Xeon).", "r²SCAN relaxation (4 atoms, 2,112 k-points, 6 steps): 30 s on 16 vCPUs (Intel Xeon).", "r²SCAN single point with band energies (4 atoms, 400 k-points, bands at 318 k-points): 34 s on 4 vCPUs (Intel Xeon).", "Together these used 38 vCPU-minutes."]}}